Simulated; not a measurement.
{"formula": "Cs3KCd2Sn2", "space_group": "Pm", "property": "Bader charges", "method": {"name": "r²SCAN, with Bader's analysis of the density", "program": "our DFT code", "known_error": "In our tests on over 100 crystals, our DFT code's and VASP's mean charges of an element differed by 0.01 e in the median, and by about 0.3 e at most, in perchlorates, where our DFT code's match a calculation with all the electrons."}, "notes": ["A Bader charge is not an oxidation state: in a salt it's usually smaller, and in an alloy it also counts how the atoms share the space.", "Our own script averages the atoms' charges, and gives any maximum of the density on a bond between two like atoms of a non-metal or metalloid to those atoms.", "The values leave out spin–orbit coupling."], "values": {"mean_charges_e": {"Cs": 0.66, "K": 0.75, "Cd": -0.29, "Sn": -1.08}, "mean_basin_volumes_Å3": {"Cs": 44.6, "K": 28.4, "Cd": 40.0, "Sn": 57.6}}, "structure": {"cell": {"a": 7.136, "b": 6.863, "c": 7.636, "beta": 106.99}, "sites": [["Cs", "1a", 0, 0, 0], ["Cs", "1a", 0.3536, 0, 0.6774], ["Cs", "1b", 0.081, 0.5, 0.3614], ["K", "1b", 0.7389, 0.5, 0.6881], ["Cd", "2c", 0.5399, 0.2479, 0.1902], ["Sn", "1a", 0.7836, 0, 0.4424], ["Sn", "1b", 0.3221, 0.5, 0.9239]], "relaxed_in": "r²SCAN", "starting_structure": "a calculated one from the Open Quantum Materials Database"}, "ground_state": {"method": "r²SCAN", "program": "our DFT code", "energy_above_hull_meV_per_atom": 9, "magnetic_order": "none"}, "notes_on_the_results": {"notes": ["The remaining notes are on the crystal's structure and ground state.", "At its size, the gap in r²SCAN is typically 20 to 40% too narrow, by our tests, and can be under half the real one."]}, "run_times": {"this_property": ["Our DFT code, r²SCAN single point with Bader charges (8 atoms, 120 k-points): 64 s on 4 vCPUs (Intel Xeon)."]}}